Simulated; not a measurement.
{"compound": "Cu2(C10H22N3)2", "formula": "C20H44Cu2N6", "g_per_mol": 495.7, "ligands_with_charges_guessed_from_their_bond_lengths": {"C10H22N3": "CC(C)N=C([N-]C(C)C)NC(C)C, bound by 2 N to 2 metal atoms"}, "crystal": "The start is a measured structure (at 120 K, Jason P. Coyle et al., 2008, doi:10.1021/ic701317y; COD 4304037). As it's used here, it's in C2/c and is made of molecules, with 2 C20H44Cu2N6 in a primitive cell.", "method": "Plane-wave PAW DFT in VASP 6.6.1, at 520 eV, without spin–orbit coupling. rev-vdW-DF2 relaxed the crystal, with its cell and in its starting symmetry unless a mode at Γ proved clearly unstable, and the free molecule. r²SCAN-D4, r²SCAN+rVV10 and, in all but the dearest crystals, PBE0-D4 are single points on those structures. The compound is taken to stay this crystal and to evaporate whole: melting, other crystal forms, the loss of a ligand and decomposition weren't calculated, so a value doesn't show that it can be sublimed. Each molecule is in a cube that keeps it over 9 Å from its images, with a dipole correction. The crystal's k-mesh is 3×2×1 for its energies, in a primitive cell of 5.9×12.3×18.1 Å, and repeats over at least 10.5 Å for its relaxation. PBE0's exact exchange is cut off at 7 Å in both phases. No other size of molecule was tried in the vapour. Its vibrations weren't calculated, so it has no vapour pressure, and the crystal's stability is untested.", "known_errors": ["In a check against measurements, rev-vdW-DF2 met our marks for enthalpies and temperatures, but missed our mark for changes between like compounds. They're mostly halides, carbonyls, cyclopentadienyls and β-diketonates, with no amide or alkoxide. Some vibrations, single points and gases' shapes were redone after its first scores.", "On 69 measured crystals the enthalpy's mean error was 13% in rev-vdW-DF2, 13% in r²SCAN-D4, 19% in r²SCAN+rVV10 and 11% in PBE0-D4, with biases of +8%, +3%, +17% and +3%. Part of that is the measurements', as two of one compound differ by 13% on average, in the 39 that have several. In rev-vdW-DF2 the change between 92 like pairs was off by 14 kJ/mol (81% of its mean size), with the right sign in 40 of the 53 changes of 10 kJ/mol or more.", "On 29, the kelvins at which a measured pressure is reached were off by 8%, 12%, 8% and 12%, in that order of methods, and the pressures by a mean 1.0, 1.6, 1.0 and 1.7 powers of ten. For the 16 metal-organics, hypothetical packings included, log10 of the calculated pressure over the measured one averaged +1.2, +1.9, +0.1 and +2.4, and 9 M(acac)3's entropies of sublimation were 12 to 20% too high, which r²SCAN+rVV10's high enthalpies offset.", "Hypothetical packings were off by 24% in 25 enthalpies and 15% in 6 temperatures, in rev-vdW-DF2. The worst temperature, ZrBr4's, was off by -44%.", "A second DFT program, our DFT code, repeated 44 early crystals' static energies on the same structures. It differed by a mean 1.5% in r²SCAN+rVV10, but was always lower in rev-vdW-DF2: by 4 to 7% for compounds with carbon, and by up to 18% for halides.", "In small crystals, 680 eV (six tested) or finer grids (five) moved the static energies by 0.6% at most. Another 3 Å on the least vacuum and the mesh's least repeat (eleven) moved them by up to 0.3%, or 2% in SbI3. A larger cell for the vibrations moved six crystals' entropies by up to 1.6%, and their lowest optical modes by up to 7%, but in 39 whose first cell had forces of over 0.04 eV/Å it moved the entropy by up to 6%, and in 17 of those a low mode by 10 to 58%. ", "For a random 30 early molecules of over 35 atoms, a longer search of the gas's shapes, from another seed, gained at most 0.6 kJ/mol (0.3% of the static energy). "], "spin": {"net_unpaired_electrons": "0", "about": "No other spin of the crystal's own molecule was calculated. The monomer's spin was chosen separately."}, "sublimation": [{"change": "Cu2(C10H22N3)2, crystal → Cu2(C10H22N3)2, gas", "static_energy_kJ_per_mol": {"rev-vdW-DF2": 146.0, "r²SCAN-D4": 132.2, "r²SCAN+rVV10": 153.2, "PBE0-D4": 123.7, "range": "29.5 kJ/mol, 21% of their mean size"}, "enthalpy_at_298_K_kJ_per_mol_guessed_as_2RT_less": {"rev-vdW-DF2": 141.0, "r²SCAN-D4": 127.2, "r²SCAN+rVV10": 148.3, "PBE0-D4": 118.7, "range": "29.6 kJ/mol, 22% of their mean size"}}, {"change": "1/2 Cu2(C10H22N3)2, crystal → CuC10H22N3 (the monomer), gas", "static_energy_kJ_per_mol": {"rev-vdW-DF2": 295.1, "r²SCAN-D4": 306.2, "r²SCAN+rVV10": 319.0, "PBE0-D4": 279.3, "range": "39.7 kJ/mol, 13% of their mean size"}, "enthalpy_at_298_K_kJ_per_mol_guessed_as_2RT_less": {"rev-vdW-DF2": 290.1, "r²SCAN-D4": 301.3, "r²SCAN+rVV10": 314.0, "PBE0-D4": 274.4, "range": "39.6 kJ/mol, 13% of their mean size"}}], "parts_of_the_first_static_energy_kJ_per_mol": {"parting_the_rigid_molecules_in_rev-vdW-DF2": 155.2, "their_relaxing_in_the_gas_in_rev-vdW-DF2": -9.2, "the_D4_term_of_r²SCAN-D4": 97.3, "the_D4_term_of_PBE0-D4": 152.9}, "in_rev-vdW-DF2": {"mean_bonds_Å": {"measured": {"Cu–N": 1.873, "Cu to Cu (bridged, and perhaps no bond)": 2.429}, "relaxed_crystal": {"Cu–N": 1.874, "Cu to Cu (bridged, and perhaps no bond)": 2.42}, "gas": {"Cu–N": 1.871, "Cu to Cu (bridged, and perhaps no bond)": 2.41}}, "crystal": {"density_g_per_cm3": 1.32, "short_contacts_between_molecules_Å": {"H···H": 2.15, "C···H": 2.84, "N···H": 2.93, "Cu···C": 3.76}, "space_group": "C2/c", "hall_symbol": "-C 2yc", "cell_Å_and_degrees": [23.865, 5.857, 21.236, 90.0, 122.864, 90.0], "fractional_sites": "Cu 0.5425 0.6493 0.3164; N 0.3604 0.6740 0.2932; N 0.4735 0.7072 0.3317; N 0.3943 0.5967 0.2084; C 0.4101 0.6573 0.2773; C 0.3315 0.3032 0.3251; C 0.3349 0.6642 0.3917; C 0.5033 0.1016 0.3773; C 0.5442 0.7716 0.4677; C 0.3381 0.2953 0.1132; C 0.2805 0.6699 0.0992; C 0.3651 0.5360 0.3544; C 0.4869 0.8634 0.3927; C 0.3294 0.4916 0.1547; H 0.3134 0.6692 0.2462; H 0.3548 0.2033 0.3013; H 0.2783 0.3286 0.2809; H 0.3341 0.2018 0.3703; H 0.3593 0.8304 0.4138; H 0.3399 0.5640 0.4385; H 0.2812 0.6949 0.3511; H 0.4622 0.1696 0.3233; H 0.5480 0.0934 0.3744; H 0.5132 0.2232 0.4220; H 0.5332 0.5986 0.4785; H 0.5540 0.8842 0.5142; H 0.5902 0.7610 0.4670; H 0.3712 0.1623 0.1527; H 0.3602 0.3589 0.0824; H 0.2894 0.2168 0.0725; H 0.2314 0.5932 0.0590; H 0.2735 0.8123 0.1281; H 0.3006 0.7427 0.0674; H 0.4187 0.5084 0.3955; H 0.4421 0.8781 0.3951; H 0.3082 0.4167 0.1852"}, "gas": {"Cu2(C10H22N3)2": {"search": "The learned potential OrbMol-v2 relaxed 40 shaken starts, with any groups turned, and no other isomer tried. DFT relaxed the shape that it has in the crystal's start, and the potential's lowest. They ended within 0.3 kJ/mol.", "ligand_atoms_at_bonding_distance": "Cu has 2 N (×2)", "dipole_D": 1.59, "structure_Å": "Cu 0.525 0.351 1.035; Cu -0.660 -0.122 -1.009; N -2.833 -1.734 2.049; N 2.680 1.993 -2.020; N -0.998 -0.244 1.943; N -1.730 -1.292 -0.014; N 1.962 0.900 -0.030; N 0.506 1.074 -1.850; C -1.839 -1.083 1.310; C 1.704 1.310 -1.285; C -1.404 -3.612 2.871; C -3.748 -3.208 3.750; C 4.237 2.382 -3.843; C 3.540 0.011 -3.276; C -1.685 1.940 2.823; C -0.365 0.334 4.251; C -1.454 -3.043 -1.708; C -3.717 -2.007 -1.297; C 3.672 2.084 1.305; C 3.517 -0.435 1.318; C -1.147 2.833 -2.287; C -0.529 1.173 -4.082; C -2.471 -2.568 3.214; C 3.116 1.481 -3.336; C -1.427 0.466 3.158; C -2.388 -2.433 -0.661; C 3.337 0.834 0.481; C -0.023 1.977 -2.884; H -3.528 -2.193 1.462; H 3.473 2.286 -1.452; H -0.516 -3.130 2.435; H -1.794 -4.347 2.147; H -1.089 -4.157 3.775; H -4.490 -2.441 4.019; H -3.532 -3.815 4.641; H -4.196 -3.874 2.993; H 3.904 3.428 -3.908; H 4.574 2.058 -4.838; H 5.108 2.337 -3.165; H 2.733 -0.608 -2.854; H 3.773 -0.368 -4.284; H 4.439 -0.112 -2.648; H -2.459 2.030 2.045; H -0.762 2.408 2.439; H -2.015 2.497 3.715; H -0.169 -0.721 4.496; H -0.674 0.858 5.170; H 0.584 0.778 3.904; H -0.511 -3.370 -1.245; H -1.210 -2.296 -2.483; H -1.928 -3.909 -2.198; H -4.217 -2.857 -1.788; H -4.406 -1.581 -0.549; H -3.530 -1.226 -2.053; H 3.562 3.004 0.709; H 4.701 2.041 1.696; H 2.976 2.160 2.157; H 3.299 -1.331 0.717; H 2.825 -0.426 2.178; H 4.547 -0.506 1.702; H -0.774 3.420 -1.433; H -1.963 2.186 -1.923; H -1.558 3.527 -3.039; H 0.270 0.551 -4.515; H -1.341 0.497 -3.761; H -0.924 1.837 -4.867; H -2.065 -1.904 3.993; H 2.265 1.566 -4.031; H -2.378 0.040 3.518; H -2.589 -3.223 0.089; H 4.048 0.764 -0.365; H 0.774 2.665 -3.214"}, "CuC10H22N3 (the monomer)": {"search": "The learned potential OrbMol-v2 relaxed 40 shaken starts, with its groups turned and its ligands swung about the metal. DFT relaxed the shape that it has in the crystal's start, and the potential's lowest. They ended within 0.3 kJ/mol.", "net_unpaired_electrons": 0, "ligand_atoms_at_bonding_distance": "Cu has 2 N", "dipole_D": 1.36, "structure_Å": "Cu 0.790 1.265 1.394; N -0.424 -0.259 1.011; N -0.834 -0.785 -1.295; N 0.635 0.970 -0.572; C -0.215 -0.033 -0.298; C -2.440 0.268 2.292; C -1.350 -2.001 2.466; C -1.530 -2.793 -2.474; C 0.663 -2.778 -1.204; C 0.464 2.189 -2.706; C 2.699 1.633 -1.673; C -1.659 -0.819 1.543; C -0.777 -2.262 -1.259; C 1.255 1.172 -1.870; H -0.628 -0.430 -2.230; H -2.689 1.100 1.616; H -1.823 0.667 3.115; H -3.375 -0.131 2.718; H -0.807 -2.794 1.928; H -0.709 -1.663 3.297; H -2.271 -2.431 2.891; H -2.571 -2.436 -2.481; H -1.536 -3.893 -2.476; H -1.044 -2.462 -3.408; H 1.210 -2.500 -2.121; H 1.194 -2.350 -0.339; H 0.683 -3.875 -1.113; H 0.928 2.347 -3.692; H 0.429 3.154 -2.176; H -0.576 1.859 -2.860; H 3.271 0.883 -1.106; H 2.714 2.577 -1.104; H 3.199 1.801 -2.640; H -2.298 -1.164 0.707; H -1.302 -2.595 -0.351; H 1.289 0.210 -2.429"}}}, "run_times": ["r²SCAN single point on a molecule, to choose its spin, in VASP (72 atoms): 97 s on 32 vCPUs (Intel Xeon).", "rev-vdW-DF2 relaxation of a crystal and its cell in VASP (144 atoms): 758 s on 16 vCPUs (AMD EPYC).", "single points on a crystal, up to r²SCAN+rVV10, in VASP (144 atoms): 1,020 s on 16 vCPUs (AMD EPYC).", "single points on a crystal, up to PBE0, in VASP (144 atoms): 7,110 s on 32 vCPUs (AMD EPYC).", "rev-vdW-DF2 single point on a molecule in its crystal's shape, in VASP (72 atoms): 226 s on 32 vCPUs (AMD EPYC).", "a search of a molecule's shapes, with the learned potential OrbMol-v2, 4 runs (36 to 72 atoms): 102 to 443 s each on 8 vCPUs (AMD EPYC).", "rev-vdW-DF2 relaxation of a molecule in VASP, 2 runs (72 atoms): 1,219 to 1,357 s each on 32 vCPUs (AMD EPYC).", "single points on a molecule, up to r²SCAN+rVV10, in VASP (72 atoms): 667 s on 32 vCPUs (AMD EPYC).", "single points on a molecule, up to PBE0, in VASP (72 atoms): 489 s on 32 vCPUs (AMD EPYC).", "r²SCAN single point on a molecule, to choose its spin, in VASP, 2 runs (36 atoms): 64 to 124 s each on 16 vCPUs (AMD EPYC, Intel Xeon).", "rev-vdW-DF2 relaxation of a molecule in VASP, 2 runs (36 atoms): 702 to 850 s each on 16 vCPUs (AMD EPYC, Intel Xeon).", "single points on a molecule, up to r²SCAN+rVV10, in VASP (36 atoms): 315 s on 16 vCPUs (AMD EPYC).", "single points on a molecule, up to PBE0, in VASP (36 atoms): 361 s on 16 vCPUs (AMD EPYC)."]}